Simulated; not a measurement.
{"formula": "GeSi3", "space_group": "P-4m2", "property": "Seebeck coefficient against doping and temperature", "of": {"carriers": "electrons"}, "method": {"name": "Boltzmann equation at a constant relaxation time, on r²SCAN's bands with spin–orbit coupling", "program": "The DFT code and BoltzTraP2 26.3.1", "known_error": "In our tests on 18 doped crystals with gaps under 1 eV in r²SCAN, it missed 76 measured coefficients by 24 μV/K in the median, and nine in ten by under 100."}, "notes": ["BoltzTraP2 interpolated the bands from 407 k-points that symmetry leaves distinct, and misses further points near the edges by about 1 meV.", "Each mass is that of one parabolic band with as many electrons and the same conductivity or Seebeck coefficient. Those are of the electrons alone, and count the undoped crystal's own among them.", "The values without an axis are for grains of all orientations side by side.", "While one sign of carrier conducts, the coefficient depends on how the relaxation time changes with energy, and not on its length. The second set of values has scattering in proportion to the density of states, which in doped crystals missed measurements by more, nearly always falling short, and sometimes had the wrong sign.", "Doping only moves the Fermi level in the static crystal's bands, which is crude at 10²¹ per cm³. Phonon drag and polarons are left out, and whether the crystal can be so doped or so heated isn't calculated."], "caution": "Some of these results are doubtful; see the notes after them.", "values": {"net_doping_per_cm3": [1e+18, 1e+19, 1e+20, 1e+21], "seebeck_coefficient_microvolt_per_K": {"300 K": [-369, -189, -94, -36], "600 K": [-459, -320, -173, -73], "900 K": [-30, -348, -235, -108]}, "seebeck_coefficient_with_scattering_by_density_of_states_microvolt_per_K": {"300 K": [-297, -120, -27, -9], "600 K": [-381, -213, -77, -28], "900 K": [-135, -256, -126, -48]}, "seebeck_coefficient_by_axis_microvolt_per_K": {"a": {"300 K": [-369, -190, -107, -39], "600 K": [-457, -338, -194, -78], "900 K": [16, -357, -255, -114]}, "c": {"300 K": [-369, -188, -81, -31], "600 K": [-460, -303, -150, -63], "900 K": [-98, -336, -207, -95]}}, "conductivity_over_relaxation_time_1e18_per_ohm_m_s": {"300 K": [0.077, 0.73, 6.3, 62], "600 K": [0.073, 0.67, 6.4, 62], "900 K": [0.33, 0.72, 6.4, 62]}, "conductivity_over_relaxation_time_by_axis_1e18_per_ohm_m_s": {"a": {"300 K": [0.054, 0.51, 4.6, 62], "600 K": [0.055, 0.5, 5.2, 63], "900 K": [0.3, 0.6, 5.5, 63]}, "c": {"300 K": [0.12, 1.2, 9.6, 62], "600 K": [0.11, 1.0, 8.9, 61], "900 K": [0.39, 0.96, 8.1, 61]}}, "undoped_seebeck_coefficient_microvolt_per_K": {"300 K": 69, "600 K": 91, "900 K": 72}, "undoped_seebeck_coefficient_with_scattering_by_density_of_states_microvolt_per_K": {"300 K": -272, "600 K": -148, "900 K": -67}, "undoped_seebeck_coefficient_by_axis_microvolt_per_K": {"a": {"300 K": 280, "600 K": 190, "900 K": 119}, "c": {"300 K": -218, "600 K": -54, "900 K": -2}}, "undoped_conductivity_over_relaxation_time_1e18_per_ohm_m_s": {"300 K": 4.8e-05, "600 K": 0.027, "900 K": 0.33}, "undoped_conductivity_over_relaxation_time_by_axis_1e18_per_ohm_m_s": {"a": {"300 K": 4.1e-05, "600 K": 0.024, "900 K": 0.3}, "c": {"300 K": 6.1e-05, "600 K": 0.033, "900 K": 0.38}}, "undoped_carriers_of_each_sign_per_cm3": {"300 K": 300000000000000.0, "600 K": 1.8e+17, "900 K": 2.3e+18}, "fermi_level_above_the_conduction_band_bottom_eV": {"300 K": [-0.04, 0.03, 0.16, 0.45], "600 K": [-0.15, -0.03, 0.13, 0.43], "900 K": [-0.22, -0.12, 0.09, 0.42]}, "conductivity_mass_in_electron_masses": {"300 K": [0.37, 0.38, 0.45, 0.45], "600 K": [0.41, 0.42, 0.44, 0.45], "900 K": [0.43, 0.43, 0.44, 0.45]}, "seebeck_mass_in_electron_masses": {"300 K": [0.38, 0.41, 0.72, 1.2], "600 K": [0.57, 0.6, 0.82, 1.3], "900 K": [0.79, 0.81, 0.93, 1.3]}, "highest_power_factor_over_relaxation_time_1e10_W_per_m_K2_s": {"300 K": 8.4, "600 K": 33, "900 K": 73}, "doping_at_that_power_factor_per_cm3": {"300 K": 3e+20, "600 K": 1e+21, "900 K": 1e+21}, "seebeck_coefficient_at_that_power_factor_microvolt_per_K": {"300 K": -67, "600 K": -73, "900 K": -108}, "with_a_coefficient_of_at_least_100_microvolt_per_K": {"highest_power_factor_over_relaxation_time_1e10_W_per_m_K2_s": {"300 K": 4.5, "600 K": 29}, "doping_at_that_power_factor_per_cm3": {"300 K": 7e+19, "600 K": 4e+20}, "seebeck_coefficient_at_that_power_factor_microvolt_per_K": {"300 K": -100, "600 K": -101}}, "gap_of_these_bands_eV": 0.52}, "structure": {"cell": {"a": 3.885, "c": 5.493}, "sites": [["Ge", "1a", 0, 0, 0], ["Si", "1c", 0.5, 0.5, 0.5], ["Si", "2g", 0, 0.5, 0.2549]], "relaxed_in": "r²SCAN", "starting_structure": "an ordered model of a disordered alloy, made by putting other elements into a structure from the Materials Project or the Crystallography Open Database and relaxing it with the learned potential PET-OMat"}, "ground_state": {"method": "r²SCAN", "program": "dft", "energy_above_hull_meV_per_atom": 8, "magnetic_order": "none"}, "notes_on_the_results": {"notes": ["The undoped crystal's own electrons and holes change the coefficient by 10 μV/K or more up to 10¹⁸ per cm³ at 600 K and up to 10¹⁹ at 900 K, and the second set's often at heavier doping and lower temperature too. Those values hang on the gap, and on giving electrons and holes the same relaxation time. r²SCAN usually makes a gap too narrow. HSE06 gives these bands a gap of 0.89 eV.", "The bands have a gap of 0.52 eV, against a gap of 0.55 eV without spin–orbit coupling.", "Within 0.3 eV of their bottom, the conduction bands have minima at M (one valley) and at a point near k = (0, 0, 0.17) (2 valleys, 0.18 eV higher). Here k is in the reciprocal axes of the conventional cell. Valleys with a barrier of under 15 meV between them count as one.", "The undoped values hang on the gap, and the coefficient above all on the assumption that electrons and holes have the same relaxation time. At 300, 600 and 900 K the two sets disagree even in its sign, so the bands alone don't settle it. At 300 K they hold only for a perfect crystal, since a real one's defects can outnumber so few carriers.", "The highest power factor is sought among the dopings of 10¹⁷ to 10²¹ per cm³ that give the coefficient the carriers' own sign, and leave the Fermi level within 0.5 eV of the gap. At 600 and 900 K it is still rising at one of those limits. At 300 and 600 K its coefficient is under 100 μV/K in size, so the carriers' own conduction of heat would leave a poor thermoelectric.", "The remaining notes are on the crystal's structure and ground state.", "At its size, the gap in r²SCAN is typically 20 to 40% too narrow, by our tests, and can be under half the real one."]}, "run_times": {"this_property": ["r²SCAN+SOC single point with band energies, 2 runs (4 atoms, 216 k-points): 7 s (bands at 60 k-points) and 13 s (bands at 76 k-points) on 4 vCPUs (AMD EPYC).", "r²SCAN+SOC single point with band energies, 2 runs (4 atoms, 216 k-points): 9 s (bands at 164 k-points) and 10 s (bands at 143 k-points) on 16 vCPUs (AMD EPYC).", "BoltzTraP2, band interpolation and Boltzmann transport (4 atoms, 14 bands, 407 irreducible k-points): 30 s on 4 vCPUs (AMD EPYC).", "BoltzTraP2, band interpolation and search for valleys (4 atoms, 14 bands, 407 irreducible k-points): 27 s on 4 vCPUs (AMD EPYC).", "Together these used 10 vCPU-minutes."]}}